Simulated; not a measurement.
{"formula": "Sc2PtAl3", "space_group": "P6_3/mmc", "property": "relaxed structure and formation energy", "method": {"name": "r²SCAN", "program": "dft", "known_error": "On alloys and other crystals with few anions or none in our tests, it missed measured formation enthalpies by 0.05 eV per atom and volumes by 1.5% on average. Its competing phases and elements may have used any of our builds. Put on one zero, their energies agreed within 0.13 meV per atom in nine of ten, but about one magnetic run in fifty ended in another state."}, "notes": ["A learned potential took the relaxation's first steps, and DFT finished it. No distortion of lower symmetry was looked for, except any that an order of spins or orbitals brings, so the crystal may be unstable against one.", "The values with spin–orbit coupling rest on a further run, with no atom moved and the spins started along c. All the others leave it out.", "The hull is built from a list of measured and predicted phases of these elements, in the same method. Most of those were relaxed by a learned potential and then loosely by DFT, which in a few left the potential's cell as it was.", "In our tests the cohesive energies of 22 transition metals missed by 0.4 eV per atom on average, and a compound carries its elements' errors in proportion.", "The states at the Fermi level are averaged over about 0.1 eV.", "The formation energy is relative to hcp Sc (ferromagnetic in r²SCAN, unlike the real metal; the moments lower that metal by about 40 meV per Sc atom), fcc Pt and fcc Al.", "Our list of phases has no other structure of this formula, so none was compared."], "caution": "Some of these results are doubtful; see the notes after them.", "structure": {"cell": {"a": 5.326, "c": 8.437}, "sites": [["Sc", "4f", "1/3", "2/3", 0.0634], ["Pt", "2a", 0, 0, 0], ["Al", "6h", 0.8314, 0.6628, 0.25]], "relaxed_in": "r²SCAN", "before_relaxation": {"source": "a calculated one from the Open Quantum Materials Database", "space_group": "P6_3/mmc", "cell": {"a": 5.345, "c": 8.463}, "sites": [["Sc", "4f", "1/3", "2/3", 0.0621], ["Pt", "2a", 0, 0, 0], ["Al", "6h", 0.8308, 0.6616, 0.25]]}}, "values": {"formation_energy_eV_per_atom": -0.894, "energy_above_hull_meV_per_atom": 0, "cohesive_energy_eV_per_atom": 4.98, "band_gap_eV": 0.0, "states_at_fermi_level_per_eV_per_atom": 0.62, "unenhanced_sommerfeld_coefficient_mJ_per_K2_per_mol_of_atoms": 1.45, "density_g_per_cm3": 5.86, "volume_Å3_per_atom": 17.27, "magnetic_order": "ferromagnetic", "kind_of_order_is_decided_in_this_method": true, "net_moment_μB_per_formula_unit": 1.06, "formation_energy_with_spin_orbit_eV_per_atom": -0.891, "band_gap_with_spin_orbit_eV": 0.0, "states_at_fermi_level_with_spin_orbit_per_eV_per_atom": 0.62, "dimensions_of_bonding": 3, "is_polar": false, "nearest_neighbours_Å": {"Pt–Al": 2.62, "Sc–Al": 3.05}, "neighbours": {"Sc": "9 Al (3 at 3.05 and 6 at 3.09 Å), 3 Pt at 3.12 Å and 4 Sc (1 at 3.15 and 3 at 3.26 Å)", "Pt": "6 Al at 2.62 Å and 6 Sc at 3.12 Å [icosahedron]", "Al": "2 Pt at 2.62 Å, 4 Al (2 at 2.63 and 2 at 2.69 Å) and 6 Sc (2 at 3.05 and 4 at 3.09 Å) [icosahedron]"}, "lowest_mixture_of_other_formulas": [{"formula": "ScAl2", "space_group": "Fd-3m", "share_of_atoms": 0.5, "formation_energy_eV_per_atom": -0.53, "structure_is_from": "the Materials Project"}, {"formula": "ScPtAl", "space_group": "Pnma", "share_of_atoms": 0.5, "formation_energy_eV_per_atom": -1.232, "structure_is_by_analogy": true}], "energy_above_that_mixture_meV_per_atom": -12}, "notes_on_the_results": {"notes": ["The relaxed crystal is itself among the listed phases, one from OQMD.", "DFT often gives a metal weak moments that the real one lacks, so this one's may not be real."]}, "run_times": {"relaxation_and_ground_state": ["The learned potential PET-MAD, first guess at the structure, which DFT may not use (12 atoms): 10 s on 4 vCPUs (AMD EPYC).", "r²SCAN single point, 3 runs (12 atoms): from 8 s (320 k-points, light settings) to 16 s (320 k-points, spin-polarised, light settings) on 4 vCPUs (AMD EPYC), summing to 36 s.", "r²SCAN single point, 6 runs (spin-polarised): from 15 s (12 atoms, 600 k-points) to 49 s (24 atoms, 432 k-points) on 16 vCPUs (AMD EPYC), summing to 3.2 min.", "r²SCAN relaxation, 4 runs (spin-polarised): from 8 s (12 atoms, 245 k-points, 5 steps) to 1.9 min (48 atoms, 216 k-points, 2 steps) on 16 vCPUs (AMD EPYC), summing to 4.3 min.", "r²SCAN single point, 2 runs (12 atoms, 320 k-points, spin-polarised, light settings): 63 to 76 s each on 4 vCPUs (AMD EPYC).", "r²SCAN single point, 3 runs (spin-polarised, light settings): from 19 s (12 atoms, 320 k-points) to 40 s (24 atoms, 160 k-points) on 16 vCPUs (AMD EPYC), summing to 93 s.", "r²SCAN single point with band energies (12 atoms, 864 k-points, bands at 112 k-points, spin-polarised): 17 s on 16 vCPUs (AMD EPYC).", "r²SCAN single point with density of states (12 atoms, 144 k-points, 1,152-point k-mesh for the density of states, spin-polarised): 12 s on 16 vCPUs (AMD EPYC).", "r²SCAN+SOC single point with density of states (12 atoms, 144 k-points, 1,152-point k-mesh for the density of states): 30 s on 16 vCPUs (AMD EPYC).", "Together these used 2.9 vCPU-hours."]}}